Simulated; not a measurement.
{"formula": "MgCdSeS", "space_group": "P3m1", "property": "band gap under pressure", "method": {"name": "r²SCAN+rVV10, from cells of slightly less and more volume with the shape and atoms relaxed, at 0 K", "program": "dft", "known_error": "In our tests of r²SCAN on nine mostly stiff crystals without moments, the gap's dE/d ln V was on average 1.0 eV from the measured one and its dE/dP 7 meV per GPa, though a soft crystal's error per GPa can be many times that."}, "notes": ["The remaining notes are on the crystal's structure and ground state.", "The gap in r²SCAN+rVV10 is typically 20 to 30% too narrow, by our tests."], "values": {"gap_slope_with_pressure_meV_per_GPa": 43.6, "gap_slope_with_log_volume_eV": -2.43, "least_direct_gap_slope_with_log_volume_eV": -2.43, "hydrostatic_bulk_modulus_GPa": 55.8}, "structure": {"cell": {"a": 4.158, "c": 6.79}, "sites": [["Mg", "1a", 0, 0, 0], ["Cd", "1b", "1/3", "2/3", 0.4708], ["Se", "1a", 0, 0, 0.6208], ["S", "1b", "1/3", "2/3", 0.0972]], "relaxed_in": "r²SCAN+rVV10", "starting_structure": "a calculated one from the Open Quantum Materials Database"}, "ground_state": {"method": "r²SCAN+rVV10", "program": "dft", "energy_above_hull_meV_per_atom": 64, "band_gap_eV": 1.95, "magnetic_order": "none"}, "notes_on_the_results": {"notes": ["With 2% less and more volume (steps of 0.02 in ln V), and the shape and atoms relaxed, the pressure changes by +1.16 and −1.07 GPa, which is a bulk modulus of 55.8 GPa. Each 1% of volume changes a by 0.34% and c by 0.32%.", "The r²SCAN+rVV10 gap changes by +48 meV when squeezed and by −49 meV when stretched, so dE/d ln V is −2.43 eV and dE/dP is 43.6 meV per GPa.", "The gap stays direct, so the least direct gap has nearly the same slope."]}, "run_times": {"this_property": ["r²SCAN+rVV10 relaxation in a fixed cell, 5 runs (4 atoms, 450 k-points): from 11 s (1 step) to 23 s (3 steps) on 4 vCPUs (AMD EPYC), summing to 85 s.", "r²SCAN+rVV10 single point with band energies, 3 runs (4 atoms, 144 k-points, bands at 46 k-points): 8 to 9 s each on 4 vCPUs (AMD EPYC), summing to 25 s.", "Together these used 7.3 vCPU-minutes."]}}